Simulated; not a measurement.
{"formula": "FrTaN2", "space_group": "Fd-3m", "property": "refractive index and optical absorption", "method": {"name": "r²SCAN by independent particles, moved to HSE06's gap, without excitons, local fields, phonons or spin–orbit coupling", "program": "dft", "known_error": "In our tests on 54 crystals with direct gaps over 1.2 eV, it missed the refractive index measured below the gap by 3% on average, while Abbe numbers were about a quarter too high, and absorption near the edge was often only half the measured."}, "notes": ["The onsets share the error of HSE06's gap. In our tests on 150 semiconductors to which it gave 1 to 4 eV, HSE06 missed the measured gap by 0.3 eV on average, and was up to about 1 eV too narrow in ionic ones.", "The remaining notes are on the crystal's structure and ground state.", "Nearly all the compounds of Fr from which the hull is built are copies of like elements' compounds, so a missing competing phase is likelier than usual.", "The gap in r²SCAN is typically 20 to 30% too narrow, by our tests."], "caution": "Some of these results are doubtful; see the notes after them.", "values": {"refractive_index_at_long_wavelengths": 2.36, "electronic_permittivity": 5.56, "refractive_index_at_589_nm": 2.53, "abbe_number": 9.3, "onset_of_direct_absorption_at_1_per_μm_eV": 3.13, "onset_above_band_gap_eV": 0.02, "onset_of_direct_absorption_at_10_per_μm_eV": 3.36, "direct_absorption_at_589_nm_per_μm": 0, "efficiency_of_an_ideal_solar_cell_0.5_μm_thick_by_direct_absorption_percent": 3.2}, "structure": {"origin_choice": 2, "cell": {"a": 8.913}, "sites": [["Fr", "8a", 0.125, 0.125, 0.125], ["Ta", "8b", 0.375, 0.375, 0.375], ["N", "16d", 0.5, 0.5, 0.5]], "relaxed_in": "r²SCAN", "starting_structure": "a guess, made by putting other elements into another crystal's structure, with its cell estimated from like compounds, by learned potentials and a fit to DFT's volumes"}, "ground_state": {"method": "r²SCAN", "program": "dft", "energy_above_hull_meV_per_atom": 0, "magnetic_order": "none"}, "notes_on_the_results": {"notes": ["Every transition is moved up by 0.61 eV, which makes the least direct gap 3.12 eV, as in HSE06. That is also its band gap, to within 0.02 eV.", "The transition across r²SCAN's least direct gap, at Γ, is allowed: its Kane energy 2|p|²/m is 4.42 eV, as a mean over polarisations. Several states lie at each end, and the Kane energy is summed over those at one end.", "Up to 10 eV, the mean ε₂, smoothed by 0.1 eV, has peaks of 7.5 at 4.6 eV, 5.0 at 7.6 eV and 5.9 at 8.2 eV.", "Sunlight (AM1.5G) offers 1.3 mA/cm² above the band gap of 3.10 eV, of which a film 500 nm thick on a mirror, with no reflection at its front, absorbs 1.2. With only the radiative loss of a perfect absorber with that gap, a film's efficiency would be 3.2%.", "Spin–orbit coupling, which is left out, narrows the least direct gap by 0.08 eV, and may move the onsets by as much."]}, "run_times": {"this_property": ["HSE06 single point (8 atoms, 4×4×4 k-mesh): 10 s on 16 vCPUs (Intel Xeon).", "r²SCAN single point with independent-particle optics, 2 runs (8 atoms, 5×5×5 k-mesh): 10 s (1 k-point for the optics, 26 empty bands) and 46 s (44 empty bands, k·p interpolation between the k-points) on 4 vCPUs (Intel Xeon).", "Together these used 6.4 vCPU-minutes."]}}